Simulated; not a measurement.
{"formula": "CaAg4Al2", "space_group": "I4/mmm", "property": "orbital make-up of the electronic states", "method": {"name": "r²SCAN, with Löwdin's projections of the states", "program": "our DFT code", "known_error": "In our tests on 61 crystals, our DFT code and VASP agreed within 0.05 eV on a centre and 1 point on a share nine times in ten, but another choice of orbitals often changes a share by 10 to 60% of itself, and typically moves a centre by 0.1 eV, or by 0.3 for an early metal's d and 0.7 for a metal's p."}, "notes": ["Our DFT code projects the states on free atoms' orbitals, made orthogonal by Löwdin's method, and our own script averages over energy, so counts and shares are approximate.", "A shell's centre is the mean energy of the middle 80% of its filled states, over all its element's atoms, and its marks are the means around their 10% and 90% points. Its count includes its share of the bonds, so a formally empty shell has one too.", "Energies are from the Fermi level, and states are counted down to −12 eV, or −17 for Al 3p. A shell may have gaps between its marks, so its centre is a mean and needn't be a level. Weight in a distant band can pull a mark far out, and the centre too.", "Densities of states are of both spins, and are converged to about 5%, except beside narrow peaks and in dips. Those at the Fermi level are averaged over about 0.1 eV, so beside a steep edge they take in its tail.", "The rest of the states lies in shells that aren't named, such as most elements' outer s, or in no orbital, as between the atoms. Most metals' empty p shells aren't projected on, so their neighbours' counts and shares take in part of that weight.", "The empty d shell of Ca is projected on for the shares, and not for the counts.", "The d shell of Ca is wide enough to take in part of the neighbours' states, so its weight at the Fermi level can be too high."], "structure": {"cell": {"a": 6.91, "c": 5.431}, "sites": [["Ca", "2a", 0, 0, 0], ["Ag", "8h", 0.3006, 0.3006, 0], ["Al", "4d", 0, 0.5, 0.25]], "relaxed_in": "r²SCAN", "starting_structure": "a calculated one from the Alexandria database"}, "values": {"filled_shells": {"Ag 4d": {"electrons_per_atom": 9.8, "centre_eV": -5.43, "lower_mark_eV": -6.4, "upper_mark_eV": -4.3}, "Al 3p": {"electrons_per_atom": 2.8, "centre_eV": -3.38, "lower_mark_eV": -6.9, "upper_mark_eV": -0.6}}, "states_at_the_fermi_level_per_eV_per_atom": 0.29, "mean_states_per_eV_per_atom_in_ranges_from_the_fermi_level": {"−1.5 to 0 eV": 0.31, "−0.3 to 0 eV": 0.31, "0 to 0.3 eV": 0.28, "0 to 1.5 eV": 0.27}, "shares_at_the_fermi_level_percent": {"Al 3p": 33, "Ca 3d": 20, "Ag 4d": 8, "the rest": 39}, "states_at_the_fermi_level_per_eV_per_atom_of_its_element": {"Ca 3d": 0.4, "Ag 4d": 0.04, "Al 3p": 0.33}}, "ground_state": {"method": "r²SCAN", "program": "our DFT code", "energy_above_hull_meV_per_atom": 14, "magnetic_order": "none"}, "notes_on_the_results": {"notes": ["Within 1.5 eV of the Fermi level the density of states, per eV and atom and averaged over about 0.1 eV, is highest (0.40) at +0.45 eV. Within 1.5 eV of the Fermi level it is lowest (0.17) at +1.10 eV."]}, "run_times": {"this_property": ["Our DFT code, r²SCAN single point with density of states, 2 runs (7 atoms, 8×8×8 k-mesh, 15×15×15 k-mesh for the density of states): 11 to 12 s each on 16 vCPUs (AMD EPYC).", "Of these, the runs added for the analysis of the shells (methods run: r²SCAN) used 3.2 vCPU-minutes.", "Of these, the runs added for the analysis of the Fermi level (methods run: r²SCAN) used 2.9 vCPU-minutes.", "A calculation may also rest on runs that weren't added for it."]}}